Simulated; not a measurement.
{"formula": "AgHgF4", "space_group": "I4/mcm", "property": "orbital make-up of the electronic states", "method": {"name": "r²SCAN, with Löwdin's projections of the states", "program": "our DFT code", "known_error": "In our tests on 61 crystals, our DFT code and VASP agreed within 0.05 eV on a centre and 1 point on a share nine times in ten, but another choice of orbitals often changes a share by 10 to 60% of itself, and typically moves a centre by 0.1 eV, or by 0.3 for an early metal's d and 0.7 for a metal's p."}, "notes": ["Our DFT code projects the states on free atoms' orbitals, made orthogonal by Löwdin's method, and our own script averages over energy, so counts and shares are approximate.", "A shell's centre is the mean energy of the middle 80% of its filled states, over all its element's atoms, and its marks are the means around their 10% and 90% points. Its count includes its share of the bonds, so a formally empty shell has one too.", "What a shell has below the lowest energy that is counted, as in the 2s bands of N, O and F, is left out, so its count can be short.", "Energies are from the valence-band top, and states are counted down to −12 eV, or −17 for Hg 5d. A shell may have gaps between its marks, so its centre is a mean and needn't be a level. Weight in a distant band can pull a mark far out, and the centre too.", "The shares of the highest filled and the lowest empty state are means over any states that are degenerate with them. Those within 0.3 eV can differ, since a flatter band nearby can outweigh that state.", "The rest of the states lies in shells that aren't named, such as most elements' outer s, or in no orbital, as between the atoms. Most metals' empty p shells aren't projected on, so their neighbours' counts and shares take in part of that weight.", "These states are calculated without spin–orbit coupling, which would split Hg 5d.", "The remaining notes are on the crystal's structure and ground state.", "r²SCAN can choose the wrong magnetic order, or give one to a crystal that really has none."], "caution": "The crystal's structure or ground state is in some doubt; see the notes after the results.", "values": {"filled_shells": {"Ag 4d": {"electrons_per_atom": 9.3, "centre_eV": -2.28, "lower_mark_eV": -4.8, "upper_mark_eV": -0.6}, "Hg 5d": {"electrons_per_atom": 9.9, "centre_eV": -4.15, "lower_mark_eV": -5.5, "upper_mark_eV": -1.8}, "F 2p": {"electrons_per_atom": 5.7, "centre_eV": -3.16, "lower_mark_eV": -5.4, "upper_mark_eV": -1.1}}, "shares_within_0.3_eV_of_the_valence_band_top_percent": {"F 2p": 52, "Ag 4d": 43, "Hg 5d": 3, "the rest": 2}, "shares_within_0.3_eV_of_the_conduction_band_bottom_percent": {"Ag 4d": 57, "F 2p": 38, "Hg 5d": 1, "the rest": 4}, "shares_of_the_highest_filled_state_percent": {"F 2p": 52, "Ag 4d": 41, "Hg 5d": 4, "the rest": 2}, "shares_of_the_lowest_empty_state_percent": {"Ag 4d": 56, "F 2p": 36, "Hg 5d": 1, "the rest": 7}}, "structure": {"cell": {"a": 5.54, "c": 10.976}, "sites": [["Ag", "4d", 0, 0.5, 0], ["Hg", "4a", 0, 0, 0.25], ["F", "16l", 0.196, 0.696, 0.1307]], "relaxed_in": "r²SCAN", "starting_structure": "a calculated one, made by putting other elements into a structure from the Materials Project or the Crystallography Open Database and relaxing it with the learned potential PET-OMat"}, "ground_state": {"method": "r²SCAN", "program": "our DFT code", "energy_above_hull_meV_per_atom": 0, "magnetic_order": "antiferromagnetic"}, "notes_on_the_results": {"notes": ["The remaining notes are on the crystal's structure and ground state.", "Without a U, the gap in r²SCAN of a compound with moments on an open d shell can be several times too narrow."]}, "run_times": {"this_property": ["Our DFT code, r²SCAN single point with density of states (24 atoms, 75 k-points, 500-point k-mesh for the density of states, spin-polarised): 36 s on 16 vCPUs (AMD EPYC)."]}}